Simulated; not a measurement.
{"formula": "AgZnPO4", "space_group": "P2_1/c", "property": "point defect", "of": {"defect": "Ho on Ag's site"}, "method": {"name": "HSE06 supercell at one k-point, with the atoms held where r²SCAN left them after a search in PBEsol, and corrected for its size, with the 4f electrons of Ho held in the core, as many as Ho³⁺ has", "program": "VASP 6.6.1, with our DFT code for the band gap and the permittivities, and pydefect 0.10.1 for the correction", "known_error": "This sort of defect wasn't checked systematically, but donors' levels deeper than 0.1 eV were 0.3 eV from measured ones on average, and anion vacancies' 0.5 eV; any level at which the 4f shell of Ho gains or loses an electron is missing, and so is any charge that needs one."}, "notes": ["Charges from +2 to 0 were calculated, in a supercell of 112 atoms whose images lie 12.5 Å apart. There, at one mean-value k-point, away from Γ, VASP relaxed ten defect structures with PBEsol, and then, with r²SCAN, the best at each charge that the defect held. A relaxation stops, often at its first step in the second functional, once it is predicted to gain under 4 meV more in the first or 8 meV in the second, and that gain is counted. One that runs out of steps may have up to 50 meV left. The size correction (after Kumagai and Oba) uses a static permittivity of 5.9 to 7.4 by axis.", "The 4f electrons of Ho are held in the core, so any band edge, level or trapping that they would bring is left out.", "Only the nearest neighbours are listed, so longer bonds may be left out.", "The remaining notes are on the crystal's structure and ground state.", "r²SCAN puts Cu's and Ag's filled d levels too high, so such a compound's gap is typically 0.8 to 1.5 eV too narrow, and can close."], "caution": "Some of these results are doubtful; see the notes after them.", "structure": {"cell": {"a": 5.119, "b": 10.447, "c": 8.871, "beta": 124.08}, "sites": [["Ag", "4e", 0.1705, 0.1058, 0.4843], ["Zn", "4e", 0.3429, 0.6579, 0.5262], ["P", "4e", 0.3853, 0.1059, 0.2066], ["O", "4e", 0.0709, 0.1221, 0.1905], ["O", "4e", 0.3509, 0.671, 0.1155], ["O", "4e", 0.351, 0.1645, 0.0377], ["O", "4e", 0.4771, 0.5371, 0.7237]], "relaxed_in": "r²SCAN", "starting_structure": "a measured one from the Crystallography Open Database"}, "values": {"host_band_gap_eV": 3.59, "stable_charges": null, "transition_levels": [{"charges": "+2/+1", "above_valence_band_eV": null, "below_conduction_band_eV": null}, {"charges": "+1/0", "above_valence_band_eV": null, "below_conduction_band_eV": null}]}, "ground_state": {"method": "r²SCAN", "program": "our DFT code", "energy_above_hull_meV_per_atom": 0, "magnetic_order": "none"}, "notes_on_the_results": {"notes": ["VASP then ran HSE06 on two of the defect's structures and on the perfect cell, with the atoms held. Those are the states that were stable in r²SCAN or might become so, and the hybrid hasn't tested any other charge. The valence-band top is the perfect cell's highest level, moved by r²SCAN's step from its k-point to the true top, and the gap of 3.6 eV is HSE06's by our DFT code.", "As the Fermi level rises through the gap, the defect's charge seems to go from +2 to +1, then 0. (+2/+1) isn't settled: at a charge of +1, no state was found that holds its electron, but with a calculated band mass of 0.48 free-electron masses that would be bound too tightly for a hydrogen-like model. (+1/0) isn't settled: at a charge of +1, no state was found that holds its electron, but with a calculated band mass of 0.48 free-electron masses that would be bound too tightly for a hydrogen-like model. It isn't known whether the defect can turn negative.", "Counting from the valence-band top, the study from r²SCAN's energies, in the same gap, has (+2/+1) not settled; (+1/0) not settled. Not all of that study's levels are settled.", "At a charge of +2, it has 6 O at 2.24 to 2.60 Å, where Ag had 4 O at 2.29 to 2.52 Å.", "In HSE06 some of the charge is in a band at a charge of +1, so that state is left out.", "These further numbers aren't settled. A state at a charge of +1 isn't counted, since some of the charge is in a band. If it is counted, then by HSE06's own states, at +2 and +1, (+2/+1) lies 0.43 eV below the conduction-band bottom. The energy of so spread an electron depends on the cell. At its one k-point, the perfect crystal's lowest empty level lies 0.29 eV above the conduction-band bottom, and the electron gains up to 0.08 eV by exchange with itself.", "HSE06 often makes so wide a gap too narrow, by a few tenths of an eV or, in the widest, by over 2 eV, so levels may lie further from one edge or both than is given, and one just inside the true gap may be missed.", "The remaining notes are on the crystal's structure and ground state.", "An estimate puts this formula's other structure higher. It rests on a stored DFT result in our DFT code's r²SCAN+rVV10, shifted by a fit to the scale of our DFT code's r²SCAN. Only the shift depends on a structure that a learned potential relaxed."]}, "run_times": {"this_property": ["Our DFT code, r²SCAN single point (28 atoms, 36 k-points): 16 s on 4 vCPUs (Intel Xeon Platinum 8488C).", "Our DFT code, HSE06 single point with band energies (28 atoms, 45 k-points, bands at 3 k-points): 7.2 min on 16 vCPUs (Intel Xeon).", "Our DFT code, r²SCAN single point with band energies (28 atoms, 72 k-points, bands at 4 k-points): 6 s on 16 vCPUs (AMD EPYC).", "Our DFT code, r²SCAN DFPT Γ-point phonons, permittivity and Born charges with their ground state (28 atoms, 54 k-points, further k-points of its own for the field's response): 3.5 min on 16 vCPUs (AMD EPYC).", "pydefect, finite-size charge corrections, 8 runs: 2 to 3 s each on 4 vCPUs (Intel Xeon), summing to 18 s.", "Its runs, timed or not, include those on the perfect crystal, and the semilocal search for the defect's structures."]}}